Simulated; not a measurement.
{"formula": "In3AlAs4", "space_group": "P-43m", "property": "point defect", "of": {"defect": "Al on In's site"}, "method": {"name": "HSE06 supercell at one k-point, with the atoms relaxed from where r²SCAN+rVV10 left them after a search in PBEsol, and corrected for its size, with r²SCAN+rVV10's changes of energy in a larger supercell of 96 atoms", "program": "VASP 6.6.1, with our DFT code for the band gap and the permittivities, and pydefect 0.10.1 for the correction", "known_error": "This sort of defect wasn't checked systematically, but donors' levels deeper than 0.1 eV were 0.3 eV from measured ones on average, and anion vacancies' 0.5 eV; those tests had no larger supercell and no relaxation in the hybrid."}, "notes": ["Charges from +2 to −2 were calculated, in a supercell of 48 atoms whose images lie 10.3 Å apart. There, at one mean-value k-point, away from Γ, VASP relaxed 15 defect structures with PBEsol, and then, with r²SCAN+rVV10, the best at each charge that the defect held. A relaxation stops, often at its first step in the second functional, once it is predicted to gain under 4 meV more in the first or 8 meV in the second, and that gain is counted. One that runs out of steps may have up to 50 meV left. The size correction (after Kumagai and Oba) uses a static permittivity of 13.6.", "An electron that might trap itself beside it wasn't sought. Only the nearest neighbours are listed, so longer bonds may be left out."], "caution": "The crystal's structure or ground state is in some doubt; see the notes after the results.", "structure": {"cell": {"a": 5.972}, "sites": [["In", "3c", 0, 0.5, 0.5], ["Al", "1a", 0, 0, 0], ["As", "4e", 0.2391, 0.2391, 0.2391]], "relaxed_in": "r²SCAN+rVV10", "starting_structure": "an ordered model of a disordered alloy, made by putting other elements into a structure from the Materials Project or the Crystallography Open Database and relaxing it with the learned potential PET-OMat"}, "values": {"host_band_gap_eV": 1.03, "stable_charges": [0], "transition_levels": []}, "ground_state": {"method": "r²SCAN+rVV10", "program": "our DFT code", "energy_above_hull_meV_per_atom": 8, "magnetic_order": "none"}, "notes_on_the_results": {"notes": ["VASP then relaxed the perfect cell and two of the defect's structures in HSE06, on the same lattice but without dispersion forces. The perfect cell's atoms hardly moved. The valence-band top is the perfect cell's highest level, moved by r²SCAN's step from its k-point to the true top, and the gap of 1.0 eV is HSE06's by our DFT code.", "With r²SCAN+rVV10, VASP also relaxed the states that are stable or nearly so in a larger supercell, of 96 atoms whose images lie 14.6 Å apart, and corrected them likewise. That changed their energies by +0.01 eV at 0. HSE06 wasn't run in that cell, and its energies at those charges are given the same changes.", "The defect is neutral at every Fermi level, with no level found in the gap. No positive state was found to be stable in the gap. No negative state was found to be stable in the gap.", "Counting from the valence-band top, the study from r²SCAN+rVV10's energies, in the same gap, has no level in the gap.", "At a charge of 0, it has 4 As at 2.47 Å, where In had 4 As at 2.63 Å.", "The defect's own relaxation in HSE06 gained 0.03 eV at +2 and 0.00 eV at 0.", "The remaining notes are on the crystal's structure and ground state.", "At its size, the gap in r²SCAN+rVV10 is typically 20 to 40% too narrow, by our tests, and can be under half the real one."]}, "run_times": {"this_property": ["Our DFT code, r²SCAN single point, 2 runs (8 atoms): 5 s (54 k-points) and 7 s (256 k-points) on 4 vCPUs (AMD EPYC).", "Our DFT code, r²SCAN single point with band energies, 3 runs (8 atoms): from 3 s (5×5×5 k-mesh, bands at 4 k-points) to 12 s (108 k-points, bands at 51 k-points) on 4 vCPUs (AMD EPYC), summing to 20 s.", "Our DFT code, HSE06 single point (8 atoms, 5×5×5 k-mesh): 27 s on 16 vCPUs (AMD EPYC).", "Our DFT code, r²SCAN DFPT Γ-point phonons, permittivity and Born charges with their ground state (8 atoms, 256 k-points, 256-point k-mesh for the density and further k-points of its own for the field's response): 51 s on 16 vCPUs (AMD EPYC).", "pydefect, finite-size charge corrections, 16 runs: 2 s each on 4 vCPUs (AMD EPYC), summing to 32 s.", "Its runs, timed or not, include those on the perfect crystal, and the semilocal search for the defect's structures."]}}